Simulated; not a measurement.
{"material": "β-Ga₂O₃/β-Al₀.₇₅In₀.₅Ga₀.₇₅O₃ on β-Ga₂O₃(001)", "family": "junctions of β-Ga₂O₃'s alloys", "design": {"substrate": "beta-Ga2O3", "face": "001", "first": "beta-Ga2O3", "second": "beta-Al0.75In0.5Ga0.75O3"}, "junction": "β-Ga₂O₃/β-Al₀.₇₅In₀.₅Ga₀.₇₅O₃ on β-Ga₂O₃(001)", "structure": "β-gallia", "substrate": "β-Ga₂O₃", "face": "(001)", "method": {"program": "dft", "version": "0.2.0 for most permittivities and relaxations of superlattices", "settings": "PAW at 520 eV. Each layer is relaxed in r²SCAN as a strained bulk crystal. Its band edges are those of a dielectric-dependent hybrid, which is PBE0 with its share of exact exchange set once to the inverse of the layer's electronic permittivity in r²SCAN. r²SCAN adds the shifts from a finer k-mesh and from spin–orbit coupling. The potentials at the atoms of an r²SCAN superlattice line up the two layers, whose middles are held while the interfaces relax, and the barriers are the mean of its two interfaces'."}, "check_against_measurements": {"summary": "The barrier for electrons was compared with 10 measured junctions of β-(Al,Ga)₂O₃ on β-Ga₂O₃ (Bhuiyan et al., 2020, 2021 and 2023; Wakabayashi et al., 2018), each a valence offset from photoemission plus measured gaps, with up to 52% Al, which was rounded to eighths. Its mean error was 0.07 eV in a value and 0.12 eV in a change between two junctions, but nine of the ten come from one laboratory and are uncertain by 0.15 to 0.2 eV, and four are on (100), which isn't offered here since its calculated value depends by up to 0.2 eV on where the alloy's cell is cut. The barrier for holes, on which the type of alignment rests, failed its check, and the face's effect, alloys with In or more Al, other substrates and the gaps are unchecked.", "properties": {"barrier for electrons": {"bar": "met", "least_change_taken_as_resolved": "0.2 eV"}}, "failed": {"barrier for holes": "an error in a change of 0.133 eV, against a bar of 0.06 and 0.125 for predicting no change"}}, "warnings": "An alloy is one small ordered cell, the interfaces are undoped, and the atoms don't vibrate. Whether a layer could be grown, or would relax its strain, separate or take another structure, is untested.", "definitions": "The barrier for electrons is the second layer's conduction edge less the first's, and that for holes is the first's valence edge less the second's. Of the four methods, the last is the result, and the only one that the check against measurements speaks of. The substrate only sets the lattice in the plane. Strain is positive under tension, against a lattice that in an alloy is interpolated linearly between calculated ones.", "barriers_from_the_first_layer_into_the_second_eV": {"r²SCAN": {"electrons": 0.077, "holes": -0.232}, "HSE06": {"electrons": 0.001, "holes": -0.234}, "dielectric-dependent hybrid": {"electrons": 0.061, "holes": -0.112}, "that hybrid with spin–orbit coupling": {"electrons": 0.061, "holes": -0.112}}, "calculated_alignment": "between straddling and staggered, as one barrier is under 0.1 eV", "layers": [{"material": "β-Ga₂O₃", "is_an_ordered_model_of_an_alloy": false, "strains_along_the_cell_vectors_in_the_plane_percent": [0.0, 0.0], "principal_strains_in_the_plane_percent": [0.0, 0.0], "strain_along_the_growth_percent": -0.01, "mean_bonds_A": {"Ga–O": 1.998, "Ga–O in tetrahedra": 1.844}, "electronic_permittivity_r2scan": 3.77, "share_of_exact_exchange": 0.265, "orbitals_of_the_edges_r2scan": {"valence": {"O 2p": 0.986, "Ga 4p": 0.005, "Ga 3d": 0.007}, "conduction": {"O 2s": 0.318, "O 2p": 0.009, "Ga 4s": 0.66, "Ga 4p": 0.012}}, "gap_eV": {"r²SCAN": 3.023, "HSE06": 4.17, "dielectric-dependent hybrid": 5.04, "that hybrid with spin–orbit coupling": 5.041}, "structure_before_relaxing_A": {"symbols": ["O", "O", "O", "O", "O", "O", "O", "O", "O", "O", "O", "O", "Ga", "Ga", "Ga", "Ga", "Ga", "Ga", "Ga", "Ga"], "cell": [[12.254, 0.0, 0.0], [0.0, 3.039, 0.0], [-1.386625, 0.0, 5.641077]], "positions": [[1.869381, 0.0, 0.620518], [7.996381, 1.5195, 0.620518], [5.721621, 0.0, 1.449757], [11.848621, 1.5195, 1.449757], [9.528103, 0.0, 2.465151], [3.401103, 1.5195, 2.465151], [1.339272, 0.0, 3.175926], [7.466272, 1.5195, 3.175926], [5.145753, 0.0, 4.19132], [-0.981247, 1.5195, 4.19132], [8.997993, 0.0, 5.020559], [2.870993, 1.5195, 5.020559], [7.65224, 0.0, 1.771298], [1.52524, 1.5195, 1.771298], [3.215135, 0.0, 3.869779], [9.342135, 1.5195, 3.869779], [10.866882, 0.0, 1.156421], [4.739882, 1.5195, 1.156421], [0.000493, 0.0, 4.484656], [6.127493, 1.5195, 4.484656]]}, "structure_after_relaxing_A": {"symbols": ["O", "O", "O", "O", "O", "O", "O", "O", "O", "O", "O", "O", "Ga", "Ga", "Ga", "Ga", "Ga", "Ga", "Ga", "Ga"], "cell": [[12.254, 0.0, 0.0], [0.0, 3.039, 0.0], [-1.386338, 0.0, 5.640738]], "positions": [[1.861229, -0.0, 0.615715], [7.988229, 1.5195, 0.615715], [5.726313, -0.0, 1.445238], [11.853313, 1.5195, 1.445238], [9.524832, -0.0, 2.462098], [3.397832, 1.5195, 2.462098], [1.34283, -0.0, 3.178639], [7.46983, 1.5195, 3.178639], [5.141349, -0.0, 4.1955], [-0.985651, 1.5195, 4.1955], [9.006433, -0.0, 5.025023], [2.879433, 1.5195, 5.025023], [7.636168, -0.0, 1.773907], [1.509168, 1.5195, 1.773907], [3.231494, -0.0, 3.866831], [9.358494, 1.5195, 3.866831], [10.86025, -0.0, 1.157464], [4.73325, 1.5195, 1.157464], [0.007411, -0.0, 4.483274], [6.134411, 1.5195, 4.483274]]}}, {"material": "β-Al₀.₇₅In₀.₅Ga₀.₇₅O₃", "is_an_ordered_model_of_an_alloy": true, "strains_along_the_cell_vectors_in_the_plane_percent": [-1.57, -1.46], "principal_strains_in_the_plane_percent": [-1.57, -1.46], "strain_along_the_growth_percent": 1.46, "mean_bonds_A": {"In–O": 2.13, "Al–O": 1.963, "Al–O in tetrahedra": 1.796, "Ga–O in tetrahedra": 1.834}, "electronic_permittivity_r2scan": 3.53, "share_of_exact_exchange": 0.283, "orbitals_of_the_edges_r2scan": {"valence": {"O 2s": 0.005, "O 2p": 0.97, "Al 3p": 0.011}, "conduction": {"O 2s": 0.274, "O 2p": 0.11, "In 5s": 0.237, "In 5p": 0.017, "Al 3s": 0.089, "Ga 4s": 0.261, "Ga 4p": 0.006}}, "gap_eV": {"r²SCAN": 2.868, "HSE06": 3.937, "dielectric-dependent hybrid": 4.989, "that hybrid with spin–orbit coupling": 4.99}, "structure_before_relaxing_A": {"symbols": ["O", "O", "O", "O", "O", "O", "O", "O", "O", "O", "O", "O", "In", "Al", "In", "Al", "Al", "Ga", "Ga", "Ga"], "cell": [[12.254, 0.0, 0.0], [0.0, 3.039, 0.0], [-1.319176, 0.0, 5.747378]], "positions": [[1.876801, 0.0, 0.632212], [8.003801, 1.5195, 0.632212], [5.738956, 0.0, 1.477076], [11.865956, 1.5195, 1.477076], [9.557578, 0.0, 2.511604], [3.430578, 1.5195, 2.511604], [1.377246, 0.0, 3.235774], [7.504246, 1.5195, 3.235774], [5.195868, 0.0, 4.270302], [-0.931132, 1.5195, 4.270302], [9.058023, 0.0, 5.115166], [2.931023, 1.5195, 5.115166], [7.673419, 0.0, 1.804677], [1.546419, 1.5195, 1.804677], [3.261405, 0.0, 3.942701], [9.388405, 1.5195, 3.942701], [10.880709, 0.0, 1.178212], [4.753709, 1.5195, 1.178212], [0.054115, 0.0, 4.569165], [6.181115, 1.5195, 4.569165]]}, "structure_after_relaxing_A": {"symbols": ["O", "O", "O", "O", "O", "O", "O", "O", "O", "O", "O", "O", "In", "Al", "In", "Al", "Al", "Ga", "Ga", "Ga"], "cell": [[12.254, 0.0, 0.0], [0.0, 3.039, 0.0], [-1.298709, 0.0, 5.778112]], "positions": [[1.706125, 0.0, 0.634232], [8.162455, 1.5195, 0.583426], [5.629499, 0.0, 1.453882], [11.808489, 1.5195, 1.432512], [9.77017, 0.0, 2.624426], [3.262565, 1.5195, 2.322403], [1.208313, 0.0, 3.103068], [7.707022, 1.5195, 3.462701], [5.336632, 0.0, 4.300898], [-0.90853, 1.5195, 4.318734], [9.261137, 0.0, 5.210167], [2.773596, 1.5195, 5.185341], [7.724543, 0.0, 1.924973], [1.375193, 1.5195, 1.734255], [3.252093, 0.0, 3.846607], [9.548168, 1.5195, 4.074853], [10.920816, 0.0, 1.201477], [4.648084, 1.5195, 1.113076], [0.05838, 0.0, 4.596423], [6.308166, 1.5195, 4.657663]]}}], "superlattice": {"thicknesses_A": {"β-Al₀.₇₅In₀.₅Ga₀.₇₅O₃": 14.4, "β-Ga₂O₃": 14.1}, "atoms_held": [1, 4, 7, 10, 13, 16, 19, 21, 23, 25, 26, 28, 31, 34, 37, 39, 41, 44, 46, 48, 51, 53, 54, 56, 58, 60, 63, 66, 69, 72, 75, 78, 80, 82, 85, 88, 91, 93, 95, 98], "structure_before_relaxing_A": {"symbols": ["O", "O", "O", "O", "O", "O", "O", "O", "O", "O", "O", "O", "O", "O", "O", "O", "O", "O", "O", "O", "O", "O", "O", "O", "O", "O", "O", "O", "O", "O", "In", "In", "In", "Al", "Al", "Al", "In", "In", "Al", "Al", "Al", "Al", "Al", "Ga", "Ga", "Ga", "Ga", "Ga", "Ga", "Ga", "O", "O", "O", "O", "O", "O", "O", "O", "O", "O", "O", "O", "O", "O", "O", "O", "O", "O", "O", "O", "O", "O", "O", "O", "O", "O", "O", "O", "O", "O", "Ga", "Ga", "Ga", "Ga", "Ga", "Ga", "Ga", "Ga", "Ga", "Ga", "Ga", "Ga", "Ga", "Ga", "Ga", "Ga", "Ga", "Ga", "Ga", "Ga"], "cell": [[12.254, 0.0, 0.0], [0.0, 3.039, 0.0], [5.541382, 0.0, 28.547125]], "positions": [[1.706125, 0.0, 0.634232], [12.661416, 0.0, 6.412344], [11.362707, 0.0, 12.190456], [8.162455, 1.5195, 0.583426], [6.863746, 1.5195, 6.361538], [5.565037, 1.5195, 12.13965], [5.629499, 0.0, 1.453882], [4.33079, 0.0, 7.231994], [3.032081, 0.0, 13.010106], [11.808489, 1.5195, 1.432512], [10.50978, 1.5195, 7.210624], [9.211071, 1.5195, 12.988736], [9.77017, 0.0, 2.624426], [8.471461, 0.0, 8.402538], [7.172752, 0.0, 14.18065], [3.262565, 1.5195, 2.322403], [1.963856, 1.5195, 8.100515], [12.919147, 1.5195, 13.878627], [1.208313, 0.0, 3.103068], [12.163604, 0.0, 8.88118], [7.707022, 1.5195, 3.462701], [6.408313, 1.5195, 9.240813], [5.336632, 0.0, 4.300898], [4.037923, 0.0, 10.07901], [11.34547, 1.5195, 4.318734], [10.046761, 1.5195, 10.096846], [9.261137, 0.0, 5.210167], [7.962428, 0.0, 10.988279], [2.773596, 1.5195, 5.185341], [13.728887, 1.5195, 10.963453], [7.724543, 0.0, 1.924973], [6.425834, 0.0, 7.703085], [5.127125, 0.0, 13.481197], [1.375193, 1.5195, 1.734255], [12.330484, 1.5195, 7.512367], [11.031775, 1.5195, 13.290479], [3.252093, 0.0, 3.846607], [1.953384, 0.0, 9.624719], [9.548168, 1.5195, 4.074853], [8.249459, 1.5195, 9.852965], [10.920816, 0.0, 1.201477], [9.622107, 0.0, 6.979589], [8.323398, 0.0, 12.757701], [4.648084, 1.5195, 1.113076], [3.349375, 1.5195, 6.891188], [14.304666, 1.5195, 12.6693], [12.31238, 0.0, 4.596423], [11.013671, 0.0, 10.374535], [6.308166, 1.5195, 4.657663], [5.009457, 1.5195, 10.435775], [10.175288, 0.0, 17.881364], [8.78895, 0.0, 23.522102], [4.048288, 1.5195, 17.881364], [14.91595, 1.5195, 23.522102], [14.040372, 0.0, 18.710887], [12.654034, 0.0, 24.351625], [7.913372, 1.5195, 18.710887], [6.527034, 1.5195, 24.351625], [5.584891, 0.0, 19.727747], [16.452553, 0.0, 25.368485], [11.711891, 1.5195, 19.727747], [10.325553, 1.5195, 25.368485], [11.043227, 0.0, 14.80355], [9.656889, 0.0, 20.444288], [8.270551, 0.0, 26.085026], [4.916227, 1.5195, 14.80355], [15.783889, 1.5195, 20.444288], [14.397551, 1.5195, 26.085026], [14.841746, 0.0, 15.820411], [13.455408, 0.0, 21.461149], [12.06907, 0.0, 27.101887], [8.714746, 1.5195, 15.820411], [7.328408, 1.5195, 21.461149], [5.94207, 1.5195, 27.101887], [6.45283, 0.0, 16.649934], [5.066492, 0.0, 22.290672], [15.934154, 0.0, 27.93141], [12.57983, 1.5195, 16.649934], [11.193492, 1.5195, 22.290672], [9.807154, 1.5195, 27.93141], [3.696227, 0.0, 19.039556], [14.563889, 0.0, 24.680294], [9.823227, 1.5195, 19.039556], [8.436889, 1.5195, 24.680294], [12.931891, 0.0, 15.491742], [11.545553, 0.0, 21.13248], [10.159215, 0.0, 26.773218], [6.804891, 1.5195, 15.491742], [5.418553, 1.5195, 21.13248], [16.286215, 1.5195, 26.773218], [6.920309, 0.0, 18.423113], [5.533971, 0.0, 24.063851], [13.047309, 1.5195, 18.423113], [11.660971, 1.5195, 24.063851], [9.707808, 0.0, 16.108185], [8.32147, 0.0, 21.748923], [6.935132, 0.0, 27.389661], [3.580808, 1.5195, 16.108185], [14.44847, 1.5195, 21.748923], [13.062132, 1.5195, 27.389661]]}, "structure_after_relaxing_A": {"symbols": ["O", "O", "O", "O", "O", "O", "O", "O", "O", "O", "O", "O", "O", "O", "O", "O", "O", "O", "O", "O", "O", "O", "O", "O", "O", "O", "O", "O", "O", "O", "In", "In", "In", "Al", "Al", "Al", "In", "In", "Al", "Al", "Al", "Al", "Al", "Ga", "Ga", "Ga", "Ga", "Ga", "Ga", "Ga", "O", "O", "O", "O", "O", "O", "O", "O", "O", "O", "O", "O", "O", "O", "O", "O", "O", "O", "O", "O", "O", "O", "O", "O", "O", "O", "O", "O", "O", "O", "Ga", "Ga", "Ga", "Ga", "Ga", "Ga", "Ga", "Ga", "Ga", "Ga", "Ga", "Ga", "Ga", "Ga", "Ga", "Ga", "Ga", "Ga", "Ga", "Ga"], "cell": [[12.254, 0.0, 0.0], [0.0, 3.039, 0.0], [5.541382, 0.0, 28.547125]], "positions": [[1.729373, -0.0, 0.659903], [12.661416, 0.0, 6.412344], [11.395151, -0.0, 12.221242], [8.085756, 1.5195, 0.508273], [6.863746, 1.5195, 6.361538], [5.56175, 1.5195, 12.116166], [5.60197, -0.0, 1.500251], [4.33079, 0.0, 7.231994], [2.953903, 0.0, 12.920498], [11.828633, 1.5195, 1.444702], [10.50978, 1.5195, 7.210624], [9.244655, 1.5195, 13.027449], [9.756658, -0.0, 2.623605], [8.471461, 0.0, 8.402538], [7.118377, 0.0, 14.079989], [3.268757, 1.5195, 2.313112], [1.963856, 1.5195, 8.100515], [12.919603, 1.5195, 14.02439], [1.216261, -0.0, 3.112988], [12.163604, 0.0, 8.88118], [7.698853, 1.5195, 3.441526], [6.408313, 1.5195, 9.240813], [5.332681, -0.0, 4.331774], [4.037923, 0.0, 10.07901], [11.339909, 1.5195, 4.309042], [10.046761, 1.5195, 10.096846], [9.261137, 0.0, 5.210167], [7.979532, 0.0, 10.986579], [2.773596, 1.5195, 5.185341], [13.66271, 1.5195, 10.957668], [7.717327, 0.0, 1.871831], [6.425834, 0.0, 7.703085], [5.017967, 0.0, 13.414642], [1.395591, 1.5195, 1.763823], [12.330484, 1.5195, 7.512367], [11.087872, 1.5195, 13.336558], [3.270467, 0.0, 3.844688], [1.953384, 0.0, 9.624719], [9.530354, 1.5195, 4.07457], [8.249459, 1.5195, 9.852965], [10.934036, -0.0, 1.251086], [9.622107, 0.0, 6.979589], [8.350099, 0.0, 12.734702], [4.656657, 1.5195, 1.084539], [3.349375, 1.5195, 6.891188], [14.200627, 1.5195, 12.691816], [12.31238, 0.0, 4.596423], [11.029043, -0.0, 10.386513], [6.308166, 1.5195, 4.657663], [5.001781, 1.5195, 10.419968], [10.200969, 0.0, 17.888176], [8.78895, 0.0, 23.522102], [4.016289, 1.5195, 17.877028], [14.91595, 1.5195, 23.522102], [14.040372, 0.0, 18.710887], [12.660367, -0.0, 24.372193], [7.913372, 1.5195, 18.710887], [6.52637, 1.5195, 24.322846], [5.584891, 0.0, 19.727747], [16.459638, -0.0, 25.393817], [11.711891, 1.5195, 19.727747], [10.314557, 1.5195, 25.349445], [10.962766, 0.0, 14.714608], [9.656889, 0.0, 20.444288], [8.250731, 0.0, 26.072928], [4.911725, 1.5195, 14.930531], [15.783889, 1.5195, 20.444288], [14.419984, 1.5195, 26.105039], [14.777424, 0.0, 15.743691], [13.455408, 0.0, 21.461149], [12.025743, -0.0, 27.108682], [8.756354, 1.5195, 15.86308], [7.328408, 1.5195, 21.461149], [5.959368, 1.5195, 27.068386], [6.503116, 0.0, 16.642875], [5.066492, 0.0, 22.290672], [16.032187, -0.0, 28.056466], [12.548391, 1.5195, 16.621258], [11.193492, 1.5195, 22.290672], [9.753679, 1.5195, 27.877642], [3.696227, 0.0, 19.039556], [14.598699, 0.0, 24.691916], [9.823227, 1.5195, 19.039556], [8.414831, 1.5195, 24.67214], [12.837683, 0.0, 15.429509], [11.545553, 0.0, 21.13248], [10.130304, 0.0, 26.72368], [6.883996, 1.5195, 15.494143], [5.418553, 1.5195, 21.13248], [16.294864, 1.5195, 26.86634], [6.926287, 0.0, 18.421661], [5.533971, 0.0, 24.063851], [13.033496, 1.5195, 18.407485], [11.660971, 1.5195, 24.063851], [9.732244, 0.0, 16.113718], [8.32147, 0.0, 21.748923], [6.925201, -0.0, 27.407926], [3.493287, 1.5195, 16.132452], [14.44847, 1.5195, 21.748923], [13.03716, 1.5195, 27.33933]]}}, "run_times": ["r²SCAN relaxation of a strained layer in the DFT code (20 atoms): 25 s on 16 vCPUs (AMD EPYC).", "r²SCAN bands and permittivity of a strained layer in the DFT code (20 atoms): 334 s on 16 vCPUs (AMD EPYC).", "r²SCAN, HSE06, dielectric-dependent hybrid and spin–orbit levels of a strained layer in the DFT code (20 atoms): 135 s on 16 vCPUs (Intel Xeon).", "r²SCAN relaxation of a strained layer in the DFT code (20 atoms): 53 s on 16 vCPUs (Intel Xeon).", "r²SCAN bands and permittivity of a strained layer in the DFT code (20 atoms): 69 s on 16 vCPUs (AMD EPYC).", "r²SCAN, HSE06, dielectric-dependent hybrid and spin–orbit levels of a strained layer in the DFT code (20 atoms): 104 s on 16 vCPUs (Intel Xeon).", "r²SCAN relaxation of the superlattice (100 atoms): 88 s on 16 vCPUs (AMD EPYC)."]}